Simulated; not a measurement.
{"formula": "HfZnAl", "space_group": "P6_3/mmc", "property": "Bader charges", "method": {"name": "r²SCAN, with Bader's analysis of the density", "program": "our DFT code", "known_error": "In our tests on over 100 crystals, our DFT code's and VASP's mean charges of an element differed by 0.01 e in the median, and by about 0.3 e at most, in perchlorates, where our DFT code's match a calculation with all the electrons."}, "notes": ["A Bader charge is not an oxidation state: in a salt it's usually smaller, and in an alloy it also counts how the atoms share the space.", "Our own script averages the atoms' charges, and gives any maximum of the density on a bond between two like atoms of a non-metal or metalloid to those atoms.", "Electrons between the atoms, as in an electride, count as an atom's unless the density has a maximum there.", "The values leave out spin–orbit coupling."], "caution": "The crystal's structure or ground state is in some doubt; see the notes after the results.", "values": {"mean_charges_e": {"Hf": 1.15, "Zn": -1.51, "Al": 0.36}, "mean_basin_volumes_Å3": {"Hf": 16.1, "Zn": 20.5, "Al": 14.1}}, "structure": {"cell": {"a": 4.319, "c": 6.273}, "sites": [["Hf", "2a", 0, 0, 0], ["Zn", "2c", "1/3", "2/3", 0.25], ["Al", "2d", "1/3", "2/3", 0.75]], "relaxed_in": "r²SCAN", "starting_structure": "a calculated one from the Open Quantum Materials Database"}, "ground_state": {"method": "r²SCAN", "program": "our DFT code", "energy_above_hull_meV_per_atom": 23, "magnetic_order": "none"}, "notes_on_the_results": {"notes": ["The remaining notes are on the crystal's structure and ground state.", "The crystal's relaxation began in space group Pnma with 12 atoms in the primitive cell, and ended within 0.03 Å of the higher symmetry of space group P6_3/mmc.", "The crystal lies 23 meV per atom above another structure of this formula, one from the Materials Project in space group Imma."]}, "run_times": {"this_property": ["Our DFT code, r²SCAN single point with Bader charges (6 atoms, 1,152 k-points): 22 s on 4 vCPUs (Intel Xeon)."]}}